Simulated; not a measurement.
{"step": "AlH2* + CuI* → AlH2I* + Cu*", "face": "Cu(111)", "about": "Part of a network of reactions for the thermal atomic layer deposition of Cu on itself. The slab was cut from the crystal at rev-vdW-DF2's lattice (a = 3.608 Å), and is 6.2 Å thick, with its lowest 50% of atoms held. In rev-vdW-DF2's tests of this slab with Cl, CO and an adatom, a finer k-mesh than the energies' moved an energy of adsorption by up to 0.02 eV (1.4%), a wider cell (where the site was the same) by 0.03 eV (2.2%), and more held layers by 0.04 eV (3.0%), where the percentages are of those energies' mean size.", "method": "Plane-wave PAW DFT in our DFT code. rev-vdW-DF2 made the structures and vibrations, from starts that learned potentials proposed, and r²SCAN+rVV10, optB88-vdW and RPBE are single points on those structures. optB88-vdW is close kin to rev-vdW-DF2, so their agreement shows little, and RPBE has no dispersion, so it binds large fragments too weakly. A star marks what is adsorbed. Each fragment is alone in its cell on a clean face, where a film that grows is crowded and rough. Energies are electronic, with no zero-point energy unless they say so. The slab is Cu100, with its lowest 50 atoms held, in a cell of 1.41 nm² by 22.5 Å, with a dipole correction. Its k-mesh is 2×2 shifted for structures and 3×3 shifted for energies, which are extrapolated from a Gaussian smearing of 0.2 eV. Each energy had a search for lower electronic states. rev-vdW-DF2's also tested for a magnet, and the other methods have spin only where it found one. Wavenumbers are with the slab held still, so by the reduced mass the stretch of a bond to one of its atoms is too low, by up to about half where that atom is much the lighter. Reactants and products are each at their lowest found, and apart, from runs that aren't among those timed here. For a metal complex that any cycle doses, a whole silane, H2, O2, O3 and N2O, that is only among the forms in which it lands from the gas. Atoms count as bonded within 1.22 times the sum of their covalent radii plus 0.1 Å, and hollows of different stacking aren't told apart.", "search": "The learned potential PET-MAD began 18 scans and 40 guesses with the bonds half made, and refined the lowest, which it also tried at 24 other places. Another learned potential climbed from 32 copies of the lowest tops. DFT tried 4 of the lowest paths, and a lower one may exist. Moves between sites and conformers are taken to be faster than the step. One calculator jumped between all these structures, which is the likely cause of any warning on its trajectory's energy.", "known_errors": ["Against 15 barriers of small molecules on Ru, Rh, Ir and NiAl, derived from measurements (three are those of functionals that match molecular beams, one of them RPBE), the mean absolute error was 0.41 eV (46% of the mean size) in rev-vdW-DF2, 0.50 (55%) in r²SCAN+rVV10, 0.35 (39%) in optB88-vdW and 0.16 (18%) in RPBE. On average rev-vdW-DF2 put the 7 from the gas 0.56 eV (77%) too low, the 5 splittings on the surface 0.29 eV (31%) too low and the 3 recombinations 0.28 eV (22%) too high. In rev-vdW-DF2, 29 differences between them of over 0.2 eV (0.87 on average) were 58% off, and 86% had the right sign. So rev-vdW-DF2 missed our pass mark (0.2 eV and 25%, with differences under 50% off and 85% right in sign). RPBE met it. Trends between faces are barely tested. No measured case had a halogen, a precursor or a large ligand, or was on Mo or a silicide.", "In all 26 whole reactions that were checked against tabulated enthalpies (of metal halides, carbonyls and RuO₄), all four methods put the way from the gaseous precursor to the film too far uphill, by a mean 1.6 to 1.9 eV a molecule (47% to 57% of the mean size). Their spread doesn't show this error, and how it's shared among the steps is unknown.", "A random 162 steps were searched again on PET-MAD alone, about three times as hard and from another seed. In rev-vdW-DF2 its top was over 0.1 eV lower (about 14% of a typical barrier) in 24, and that much higher in 11. Only 10 of the lower ones were converged saddles that lead to the products, and those were at most 0.5 eV lower.", "As a test of the program alone, VASP made r²SCAN+rVV10 single points on the same structures for 1099 steps of smaller fragments without spin. Its barriers differed from our DFT code's by a mean 0.004 eV (0.6% of their mean size), and by at most 0.03."], "outcome": "The top is a saddle that was converged on DFT's forces, with a negative curvature along its mode. DFT relaxations from its two sides gave the structures before and after it. Those could stop at 0.05 eV/Å, so either may be a shelf and no true minimum.", "top_above_the_reactants_eV": {"rev-vdW-DF2": 0.09, "r²SCAN+rVV10": 0.13, "optB88-vdW": 0.08, "RPBE": 0.14, "range": "0.06 eV, 55% of their mean size (0.05 eV without RPBE)"}, "reaction_energy_eV": {"rev-vdW-DF2": -0.01, "r²SCAN+rVV10": 0.05, "optB88-vdW": -0.02, "RPBE": -0.02, "range": "0.07 eV, of values near zero (0.07 eV without RPBE)", "signs": "too near zero to tell"}, "rates": {"about": "By transition-state theory, at kT/h over the highest in free energy of the top and the two sides, with no tunnelling, diffusion or count of equivalent paths. Where two fragments meet, a constant is per site, and is to be multiplied by both coverages. The adsorbate's atoms vibrate harmonically on a rigid slab, with imaginary modes and those under 50 cm⁻¹ raised to that, which understates the entropy of what is loosely bound.", "°C": [200, 300, 400], "forward": {"rev-vdW-DF2_zero_point_change_to_the_top_eV": 0.0, "rev-vdW-DF2_prefactor_over_the_top_at_300_°C_per_s": "2.1e+12", "log10_rate_constant_per_s": {"rev-vdW-DF2": [11.4, 11.6, 11.7], "r²SCAN+rVV10": [10.9, 11.2, 11.4], "optB88-vdW": [11.4, 11.6, 11.7], "RPBE": [10.9, 11.1, 11.3], "range": [0.5, 0.5, 0.4], "range_without_RPBE": [0.5, 0.4, 0.3]}}, "backward": {"rev-vdW-DF2_zero_point_change_to_the_top_eV": -0.01, "rev-vdW-DF2_prefactor_over_the_top_at_300_°C_per_s": "2.9e+12", "log10_rate_constant_per_s": {"rev-vdW-DF2": [11.6, 11.7, 11.9], "r²SCAN+rVV10": [11.8, 11.9, 12.0], "optB88-vdW": [11.5, 11.7, 11.8], "RPBE": [11.0, 11.2, 11.4], "range": [0.8, 0.7, 0.6], "range_without_RPBE": [0.3, 0.2, 0.2]}}}, "in_rev-vdW-DF2": {"apart": {"AlH2*": "Al to 3 Cu; H to 1 Cu", "CuI*": "Cu to 3 Cu; I to 2 Cu", "AlH2I*": "Al to 3 Cu; H to 1 Cu; I to 3 Cu", "Cu*": "Cu to 3 Cu"}, "along_the_path": {"before": {"eV_against_the_top_on_the_structures_mesh": -0.09, "parting_Cu4–I5_Å": 2.56, "forming_Al1–I5_Å": 4.04, "bonded": "Al to 3 Cu; H to 1 Cu; Cu to 3 Cu; I to 2 Cu"}, "top": {"eV_against_the_top_on_the_structures_mesh": 0.0, "parting_Cu4–I5_Å": 3.07, "forming_Al1–I5_Å": 3.17, "bonded": "Al to 3 Cu; H to 1 Cu; Cu to 3 Cu; I to 2 Cu"}, "after": {"eV_against_the_top_on_the_structures_mesh": -0.07, "parting_Cu4–I5_Å": 3.95, "forming_Al1–I5_Å": 2.85, "bonded": "Al to 3 Cu; H to 1 Cu; Cu to 3 Cu; I to 3 Cu"}}, "at_the_top": {"bonds_to_the_slab_Å": {"Al1–Cu(s)": [2.44, 2.49, 2.5], "H2–Cu(s)": [1.65], "Cu4–Cu(s)": [2.35, 2.39, 2.47], "I5–Cu(s)": [2.71, 2.78]}, "own_bonds_Å": {"Al1–H2": 1.77, "Al1–H3": 1.58, "Al1–I5": 3.17, "Cu4–I5": 3.07}, "bader_charge_e": 0.32, "bader_charges_e": {"Al1": 1.82, "H2": -0.54, "H3": -0.68, "Cu4": 0.07, "I5": -0.35}, "work_function_eV": {"clean": 5.04, "with_it": 4.86}, "d_band_centre_of_the_bonded_atoms_when_clean_eV": -2.45, "largest_move_of_a_slab_atom_Å": 0.12, "wavenumbers_cm-1": "47i 35 58 73 94 107 137 176 260 374 407 439 1091 1314 1882", "structure_Å": "Al1 0.00 0.00 1.99; H2 -1.50 -0.90 1.72; H3 0.48 -0.08 3.50; Cu4 -3.62 4.96 1.85; I5 -1.76 2.59 2.45; Cu(s) -1.29 -0.80 0.09; Cu(s) 1.33 -0.73 0.01; Cu(s) 0.08 1.48 -0.01; Cu(s) -3.84 3.64 -0.08; Cu(s) -5.06 5.88 0.06; Cu(s) -2.49 5.93 -0.02; Cu(s) -2.54 1.46 0.03; Cu(s) -1.23 3.72 0.04"}}, "notes": ["Whatever has over nine atoms other than H, or touched its own image, is in a wider cell than the rest. Each energy is taken against its own cell's clean slab."], "run_times": ["a search for a fragment's poses with the learned potential PET-MAD (103 atoms): 240 s on 16 vCPUs (AMD EPYC).", "a search for a step's saddles with the learned potential PET-MAD (105 atoms): 1,310 s on 16 vCPUs (Intel Xeon).", "rev-vdW-DF2 search for a saddle and its ends in our DFT code, with the learned potential PET-MAD choosing the steps, 2 runs (105 atoms): 678 to 1,064 s each on 16 vCPUs (AMD EPYC, Intel Xeon).", "rev-vdW-DF2 relaxation of a slab in our DFT code (100 atoms): 52 s on 16 vCPUs (AMD EPYC).", "rev-vdW-DF2 single point on a slab in our DFT code, with a search for lower electronic states, 3 runs (100 to 105 atoms): 53 to 540 s each on 16 vCPUs (AMD EPYC, Intel Xeon).", "r²SCAN+rVV10 single point on a slab in our DFT code, with a search for lower electronic states, 2 runs (100 to 105 atoms): 342 to 388 s each on 16 vCPUs (Intel Xeon).", "optB88-vdW single point on a slab in our DFT code, with a search for lower electronic states, 2 runs (100 to 105 atoms): 94 to 138 s each on 16 vCPUs (AMD EPYC, Intel Xeon).", "RPBE single point on a slab in our DFT code, with a search for lower electronic states, 2 runs (100 to 105 atoms): 48 to 81 s each on 16 vCPUs (AMD EPYC, Intel Xeon).", "searches for saddles and their ends with a learned potential, and not DFT (105 atoms): 11 s on one shared H100.", "rev-vdW-DF2 force constants of an adsorbate by finite differences in our DFT code (105 atoms): 2,443 s on 16 vCPUs (Intel Xeon)."]}